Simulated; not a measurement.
{"formula": "KPb2IO6", "space_group": "P2_1/c", "property": "effective masses", "method": {"name": "r²SCAN without spin–orbit coupling or phonons, as the bare bands' conductivity masses, averaged over each edge's carriers at 300 K", "program": "The DFT code and BoltzTraP2 26.3.1", "known_error": "We have no test on bands as narrow as its holes', whose masses depend strongly on the functional, and whose real carriers often hop as small polarons, while in our tests the electrons' masses of 12 semiconductors were 8% off HSE06's."}, "notes": ["A carrier's mass is the harmonic mean over directions.", "The distance to the next band is the least at one k-point, among the states within 0.1 eV of the edge.", "Spin–orbit coupling on its heavy atoms can change the masses markedly.", "Coordinates of k are in the reciprocal axes of the conventional cell.", "The remaining notes are on the crystal's structure and ground state.", "The gap in r²SCAN is typically 20 to 30% too narrow, by our tests.", "With spin–orbit coupling a gap in r²SCAN is usually too narrow, so it needn't be nearer the real one than the gap without."], "caution": "Some of these results are doubtful; see the notes after them.", "structure": {"cell": {"a": 5.617, "b": 6.734, "c": 10.213, "beta": 122.97}, "sites": [["K", "2a", 0, 0, 0], ["Pb", "4e", 0.2172, 0.0578, 0.7274], ["I", "2d", 0.5, 0, 0.5], ["O", "4e", 0.2093, 0.1483, 0.4986], ["O", "4e", 0.2453, 0.7146, 0.9135], ["O", "4e", 0.3732, 0.0908, 0.2969]], "relaxed_in": "r²SCAN", "starting_structure": "a calculated one from the Alexandria database"}, "values": {"electron_mass_mₑ": 1.4, "electron_masses_by_direction_mₑ": {"along b": 0.9, "normal to the ab plane": 1.2, "along a": 6.9}, "electron_density_of_states_mass_mₑ": 2.8, "effective_density_of_conduction_states_at_300_K_per_cm3": 1.2e+20, "conduction_bottom_at": "zone-boundary point k = (0.5, 0.5, −0.5)", "distance_to_the_next_conduction_band_eV": 0.0, "hole_mass_mₑ": 5.1, "hole_masses_by_direction_mₑ": {"along b": 5.0, "at 13° from [10−1]": 5.0, "at 24° from [101]": 5.4}, "hole_density_of_states_mass_mₑ": 9.9, "effective_density_of_valence_states_at_300_K_per_cm3": 7.8e+20, "valence_top_at": "near k = (0.46, 0.03, −0.75)", "distance_to_the_next_valence_band_eV": 0.0}, "ground_state": {"method": "r²SCAN", "program": "dft", "energy_above_hull_meV_per_atom": 0, "magnetic_order": "none"}, "notes_on_the_results": {"notes": ["Two bands meet at the conduction bottom, to within 5 meV.", "HSE06 puts the valence top at zone-boundary point k = (0.5, 0, 0), so the holes' masses may differ from these."]}, "run_times": {"this_property": ["r²SCAN single point with band energies, 6 runs (20 atoms, 36 k-points): from 10 s (bands at 54 k-points) to 25 s (bands at 320 k-points) on 16 vCPUs (AMD EPYC), summing to 1.7 min.", "r²SCAN single point with band energies (20 atoms, 36 k-points, bands at 1 k-point): 14 s on 4 vCPUs (Intel Xeon).", "BoltzTraP2, band interpolation and Boltzmann transport (20 atoms, 8 bands, 645 irreducible k-points): 22 s on 4 vCPUs (AMD EPYC).", "Together these used 29 vCPU-minutes."]}}